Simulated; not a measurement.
{"formula": "GdScO3", "space_group": "Imma", "property": "electric field gradients and quadrupole couplings", "method": {"name": "r²SCAN", "program": "dft", "known_error": "In our tests on 74 crystals, none a known magnet or with a U, 83 quadrupole couplings lay typically 10% from the measured ones, but small ones can be far off, and in four salts with nearly degenerate d orbitals Fe's Mössbauer splittings were mostly 1.6 to 3 times too large."}, "notes": ["The gradients are for atoms at rest. Vzz is the tensor's principal value of largest size. A coupling is the size of eQVzz/h, for the isotope's tabulated quadrupole moment Q (Stone, IAEA, INDC(NDS)-0833, 2021). A site's number counts its element's sites in the structure's order.", "Spin–orbit coupling is left out, which can move the gradients at and beside Gd. In our tests it moved some heavy elements' by next to nothing, and Bi's in Bi₂Se₃ by over half.", "The gradient at Gd is less sure than the known error says: in our tests on three metals, Gd's was 0.4 to 1.6 times the measured one.", "The gradients are those of the magnetic state, whose order, uneven filling of the orbitals or slight distortion can give a site a gradient or an asymmetry that the structure's symmetry forbids. Where it makes a site's atoms differ, the largest is given. An NQR line leaves out the hyperfine field of that order, which would split it.", "The remaining notes are on the crystal's structure and ground state.", "The gap in r²SCAN is typically 20 to 30% too narrow, by our tests.", "r²SCAN can choose the wrong magnetic order, or give one to a crystal that really has none."], "caution": "Some of these results are doubtful; see the notes after them.", "values": {"sites": {"Gd": {"Vzz_1e21_V_per_m2": -20.0, "asymmetry": 0.63, "isotope": "155Gd", "quadrupole_coupling_size_MHz": 616, "highest_NQR_line_MHz": 328}, "Sc": {"Vzz_1e21_V_per_m2": -2.36, "asymmetry": 0.99, "isotope": "45Sc", "quadrupole_coupling_size_MHz": 12.6, "highest_NQR_line_MHz": 2.41}, "O1": {"Vzz_1e21_V_per_m2": -1.29, "asymmetry": 0.78, "isotope": "17O", "quadrupole_coupling_size_MHz": 0.799, "highest_NQR_line_MHz": 0.219}, "O2": {"Vzz_1e21_V_per_m2": 1.97, "asymmetry": 0.95, "isotope": "17O", "quadrupole_coupling_size_MHz": 1.22, "highest_NQR_line_MHz": 0.325}}}, "structure": {"cell": {"a": 5.622, "b": 8.094, "c": 5.574}, "sites": [["Gd", "4e", 0, 0.25, 0.4702], ["Sc", "4a", 0, 0, 0], ["O", "4e", 0, 0.25, 0.8724], ["O", "8g", 0.25, 0.0737, 0.25]], "relaxed_in": "r²SCAN", "starting_structure": "a calculated one from the Open Quantum Materials Database"}, "ground_state": {"method": "r²SCAN", "program": "dft", "energy_above_hull_meV_per_atom": 54, "magnetic_order": "antiferromagnetic"}, "notes_on_the_results": {"notes": ["Where the asymmetry is near 1, Vzz's sign and axis say little.", "The remaining notes are on the crystal's structure and ground state.", "The crystal lies 54 meV per atom above another structure of this formula, a measured one (COD 1539552) in space group Pnma."]}, "run_times": {"this_property": ["r²SCAN single point with electric field gradients (10 atoms, 300 k-points, spin-polarised): 57 s on 4 vCPUs (AMD EPYC)."]}}